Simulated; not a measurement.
{"material": "amorphous SiO₂/largely crystalline HfO₂ with an oxide layer of 75% Yb and 25% Ti", "family": "dipole layers between amorphous silica and largely crystalline hafnia", "design": {"dopant": "Ti", "codopant": "Yb", "share": 75}, "added_cations_1e14_per_cm2": {"Ti": 1.81, "Yb": 5.44}, "method": "Learned potentials made this structure. NEP89 quenched the two films, and PET-MAD relaxed them, and then, with every mass set to 25 u, melted the middle of the stack at 5000 K, held it at 3200 K for 4.5 ps, cooled it to 1400 K in 9 ps and then to 100 K, and relaxed it. r²SCAN in VASP at 420 eV (PAW, Γ point, dipole correction) then relaxed it for up to 12 steps, towards 0.12 eV/Å. Atoms tagged 0 stayed where the potentials put them, and those tagged 2 moved as one body. A threshold shift is the vacuum step of a blank, which is the same stack with a layer of HfO₂, less this stack's. The learned potential is poor for open 4f shells, so it melted Lu in place of Yb, and only the DFT relaxation tells the two apart. There Yb is trivalent, with its 4f electrons held in the core, so their levels are left out of the gap. Our DFT code has no PAW file of Eu, Gd or Yb with 4f in the core, so VASP calculated these cells. The undoped ones are our DFT code's.", "check_against_measurements": "This method missed its check: for six elements, differences between mean shifts were 0.32 V off, where 0.25 was allowed and predicting no change gives 0.44. That supports a large change's direction, and not its size. The other quantities are unchecked. Measured with Ti alone, in other stacks: about +0.25 V for 1 nm of its oxide (Maeng et al., Applied Physics Letters 96, 082905, 2010). No measured shift was compared for Yb.", "limits": "There is no silicon channel, gate metal or fixed charge, and the layer was put at the interface by hand. The potentials have no explicit long-range electrostatics. PET-MAD's energies favour large dipoles more than r²SCAN's do, so it probably exaggerates differences between layers. The slab's free faces can set its gap. The melt's height is fixed by an assumed volume for each oxide, which the added thickness mostly repeats.", "note": "This is one small glass. Its step scatters from glass to glass by 0.6 to 1.2 V, depending on the layer, so only the mean of many is a prediction. A state's shares are of its weight inside VASP's PAW spheres, and another division would give other shares.", "zero_of_the_shifts": "The blank only adds HfO₂ to HfO₂, which should shift nothing, yet its vacuum step lies 0.26 ± 0.05 V from that of the stack with no layer, for an unknown cause. So the zero of these shifts is unsure by about that much, and those from the blank were mostly more negative than the measured ones. This layer's mean shift is negative from the blank and positive from the stack with no layer, so the calculation doesn't show which way it moves a threshold.", "threshold_shift_of_all_cells_V": {"mean": -0.137, "standard_error": 0.068, "cells": 126, "mean_from_the_stack_with_no_layer": 0.123}, "r2SCAN": {"vacuum_step_hafnia_less_silica_eV": -0.851, "slab_gap_eV": 2.884, "highest_filled_state_shares": {"Si": 0.0, "O": 0.9, "Hf": 0.03, "Ti": 0.0, "Yb": 0.07}, "lowest_empty_state_shares": {"Si": 0.01, "O": 0.08, "Hf": 0.01, "Ti": 0.89, "Yb": 0.02}, "threshold_shift_V": -0.629, "largest_force_left_eV_per_angstrom": 0.276, "dopants": {"Ti": {"effective_coordination_number": 4.98, "oxygen_bond_angstrom": 1.925, "share_of_its_oxygens_on_Si": 0.56, "share_of_its_oxygens_on_Hf": 0.33}, "Yb": {"effective_coordination_number": 5.36, "oxygen_bond_angstrom": 2.2, "share_of_its_oxygens_on_Si": 0.35, "share_of_its_oxygens_on_Hf": 0.62}}, "Si_O_Si_bridges": 41, "oxygens_on_one_Si": 14, "O_O_bonds": 0}, "structure_from_the_learned_potentials": {"cell_angstrom": [10.5, 10.5, 29.0], "elements": "Si O Si O O O O O O Si O O Si O O O Si O O O Si O O O Si O O O O O Si O Si Si Si Si Si Si O O O O O Si Si O O O Si O O Si O Si Si O O Si O Si O O O O Si O O O O O Si O O Hf O O O O O O O O Hf Hf O Hf O O Hf O O O O O O O O O Hf Hf Hf Hf Hf Hf Hf O Hf O O O O O Hf Hf Hf Hf O O O Hf O O O Hf O O O Hf O O O O O Hf Hf O O O O Hf O Hf O O O Ti O Ti Yb O Yb O O O Yb O O Yb O O O Yb O O Yb", "tags": "001010011000010001111111000001010000111000110110110101100110010001101110211221221112112121212112221212111221111211212211222211222212122112121221111111111111111111111", "positions_angstrom": [[4.132, 8.754, 5.894], [2.688, 8.373, 5.192], [1.981, 3.202, 16.186], [7.721, 10.191, 6.255], [2.95, 3.556, 14.972], [3.812, 10.216, 6.502], [1.936, 1.716, 6.013], [4.076, 2.858, 10.211], [6.084, 6.992, 11.509], [5.612, 3.394, 6.606], [0.353, 2.418, 8.102], [10.269, 0.332, 6.608], [8.254, 7.881, 8.43], [9.324, 3.055, 10.248], [8.756, 3.938, 7.865], [3.432, 5.638, 8.312], [9.342, 2.672, 8.696], [0.068, 9.468, 15.043], [3.706, 6.144, 12.3], [4.82, 0.333, 9.986], [4.498, 7.29, 11.398], [5.983, 4.838, 10.264], [6.561, 2.222, 10.435], [1.237, 6.873, 9.959], [0.407, 1.832, 6.564], [3.043, 1.366, 8.282], [9.001, 9.326, 8.412], [4.945, 4.82, 6.183], [0.233, 7.231, 5.514], [9.588, 8.379, 10.874], [9.237, 6.753, 5.952], [3.74, 7.482, 9.959], [8.638, 3.799, 6.238], [2.546, 6.866, 8.937], [3.883, 5.871, 6.757], [1.753, 7.31, 6.04], [0.571, 7.761, 11.168], [6.128, 0.719, 10.905], [1.527, 9.088, 11.534], [9.83, 2.774, 5.737], [2.514, 5.866, 5.862], [5.71, 3.415, 8.21], [10.377, 3.872, 12.629], [1.19, 0.216, 11.738], [7.04, 8.724, 6.036], [8.212, 5.106, 11.53], [10.145, 0.378, 11.189], [8.46, 1.379, 8.218], [5.58, 3.359, 9.796], [2.29, 0.97, 10.798], [4.424, 7.41, 6.782], [8.941, 9.797, 11.446], [5.634, 8.903, 5.232], [7.091, 5.948, 10.728], [9.048, 3.671, 11.755], [9.16, 6.843, 7.575], [8.917, 5.226, 5.524], [3.52, 1.357, 9.823], [7.776, 6.956, 9.667], [3.354, 1.25, 6.714], [6.888, 8.104, 7.558], [0.738, 6.976, 12.566], [7.098, 3.296, 5.941], [4.581, 2.198, 6.202], [8.854, 0.055, 7.368], [6.879, 6.978, 18.568], [7.471, 10.256, 10.843], [1.863, 7.658, 7.659], [8.72, 9.553, 13.014], [5.221, 8.409, 16.611], [9.013, 9.819, 14.598], [8.114, 7.74, 5.29], [9.167, 1.543, 23.753], [8.93, 10.369, 19.563], [7.705, 5.182, 20.232], [6.358, 1.541, 23.804], [9.168, 5.046, 23.751], [8.146, 8.598, 20.227], [1.428, 3.292, 21.992], [3.924, 8.542, 23.754], [2.403, 8.566, 20.142], [2.754, 3.131, 17.634], [3.926, 6.918, 16.725], [10.462, 10.29, 23.38], [3.558, 0.773, 15.027], [3.509, 3.271, 19.523], [3.918, 1.548, 23.749], [10.469, 5.513, 19.126], [7.796, 1.543, 22.281], [5.244, 2.053, 19.523], [3.959, 6.791, 21.795], [3.045, 6.496, 14.887], [9.174, 8.544, 23.754], [3.906, 6.699, 18.718], [0.183, 0.575, 19.312], [3.915, 5.046, 23.755], [6.357, 5.041, 23.805], [3.953, 3.299, 21.795], [6.586, 3.871, 16.092], [5.212, 6.792, 23.38], [7.288, 8.447, 17.205], [2.547, 5.044, 22.279], [6.846, 3.34, 19.661], [8.943, 6.82, 19.525], [5.478, 6.628, 19.949], [6.678, 3.293, 21.991], [10.465, 6.792, 23.376], [3.933, 10.432, 18.523], [8.941, 9.566, 17.724], [7.727, 1.442, 20.128], [6.157, 1.964, 16.164], [9.204, 3.291, 21.797], [1.752, 6.722, 19.323], [2.488, 7.525, 13.324], [7.795, 5.043, 22.28], [5.398, 10.42, 19.867], [9.207, 10.291, 21.796], [1.109, 5.043, 23.802], [8.088, 8.755, 15.39], [1.991, 10.308, 19.18], [1.108, 1.542, 23.808], [6.364, 8.544, 23.806], [6.682, 10.292, 21.988], [5.208, 3.293, 23.378], [1.716, 9.98, 17.07], [5.384, 8.546, 20.322], [6.683, 6.794, 21.994], [5.215, 10.291, 23.379], [1.432, 10.293, 21.992], [3.958, 10.289, 21.797], [8.992, 6.855, 17.311], [9.208, 6.794, 21.794], [5.768, 10.107, 14.638], [2.551, 8.544, 22.28], [2.544, 1.543, 22.281], [2.592, 1.552, 20.155], [2.504, 4.954, 20.157], [1.434, 6.794, 21.986], [5.134, 5.372, 16.128], [10.458, 3.291, 23.38], [0.106, 8.073, 19.206], [7.8, 8.543, 22.282], [1.115, 8.541, 23.803], [5.203, 4.541, 19.586], [2.775, 9.138, 14.43], [4.346, 10.179, 13.685], [0.659, 4.156, 16.136], [1.715, 0.106, 15.238], [4.991, 0.249, 16.664], [6.545, 10.113, 18.234], [4.229, 4.81, 14.099], [1.865, 7.049, 17.332], [8.739, 0.909, 14.814], [4.166, 8.584, 12.382], [9.542, 4.775, 17.258], [5.981, 3.661, 14.146], [8.478, 3.975, 15.457], [9.972, 2.814, 14.389], [5.486, 0.786, 12.419], [8.256, 2.588, 12.705], [1.15, 1.813, 15.729], [0.101, 8.378, 17.003], [7.65, 3.774, 17.92], [1.292, 0.66, 13.274], [6.824, 1.672, 13.972]]}, "structure_after_r2SCAN": {"cell_angstrom": [10.5, 10.5, 29.0], "elements": "Si O Si O O O O O O Si O O Si O O O Si O O O Si O O O Si O O O O O Si O Si Si Si Si Si Si O O O O O Si Si O O O Si O O Si O Si Si O O Si O Si O O O O Si O O O O O Si O O Hf O O O O O O O O Hf Hf O Hf O O Hf O O O O O O O O O Hf Hf Hf Hf Hf Hf Hf O Hf O O O O O Hf Hf Hf Hf O O O Hf O O O Hf O O O Hf O O O O O Hf Hf O O O O Hf O Hf O O O Ti O Ti Yb O Yb O O O Yb O O Yb O O O Yb O O Yb", "tags": "001010011000010001111111000001010000111000110110110101100110010001101110211221221112112121212112221212111221111211212211222211222212122112121221111111111111111111111", "positions_angstrom": [[4.132, 8.754, 5.894], [2.688, 8.373, 5.192], [2.051, 3.3, 16.072], [7.721, 10.191, 6.255], [2.995, 3.652, 14.836], [3.812, 10.216, 6.502], [1.936, 1.716, 6.013], [4.105, 2.876, 10.212], [6.09, 7.041, 11.49], [5.612, 3.394, 6.606], [0.353, 2.418, 8.102], [10.269, 0.332, 6.608], [8.254, 7.881, 8.43], [9.341, 3.086, 10.231], [8.756, 3.938, 7.865], [3.432, 5.638, 8.312], [9.342, 2.672, 8.696], [0.12, 9.533, 14.94], [3.682, 6.239, 12.193], [4.907, 0.385, 9.894], [4.512, 7.374, 11.323], [5.974, 4.891, 10.246], [6.618, 2.292, 10.405], [1.263, 6.874, 9.976], [0.407, 1.832, 6.564], [3.043, 1.366, 8.282], [9.001, 9.326, 8.412], [4.945, 4.82, 6.183], [0.233, 7.231, 5.514], [9.608, 8.405, 10.833], [9.237, 6.753, 5.952], [3.762, 7.554, 9.88], [8.638, 3.799, 6.238], [2.546, 6.866, 8.937], [3.883, 5.871, 6.757], [1.753, 7.31, 6.04], [0.572, 7.773, 11.165], [6.2, 0.773, 10.828], [1.537, 9.104, 11.528], [9.83, 2.774, 5.737], [2.514, 5.866, 5.862], [5.71, 3.415, 8.21], [10.43, 3.953, 12.568], [1.222, 0.246, 11.684], [7.04, 8.724, 6.036], [8.21, 5.13, 11.519], [10.213, 0.404, 11.043], [8.46, 1.379, 8.218], [5.597, 3.402, 9.792], [2.39, 0.947, 10.8], [4.424, 7.41, 6.782], [8.993, 9.857, 11.352], [5.634, 8.903, 5.232], [7.093, 5.981, 10.732], [9.088, 3.722, 11.724], [9.16, 6.843, 7.575], [8.917, 5.226, 5.524], [3.576, 1.373, 9.801], [7.788, 6.974, 9.67], [3.354, 1.25, 6.714], [6.888, 8.104, 7.558], [0.739, 7.019, 12.579], [7.098, 3.296, 5.941], [4.581, 2.198, 6.202], [8.854, 0.055, 7.368], [6.95, 7.088, 18.464], [7.528, 10.307, 10.744], [1.863, 7.658, 7.659], [8.783, 9.684, 12.925], [5.29, 8.491, 16.492], [9.066, 9.906, 14.514], [8.114, 7.74, 5.29], [9.258, 1.653, 23.561], [9.004, 10.484, 19.388], [7.85, 5.249, 20.056], [6.449, 1.651, 23.611], [9.259, 5.155, 23.558], [8.235, 8.716, 20.052], [1.519, 3.402, 21.799], [4.014, 8.652, 23.562], [2.473, 8.667, 19.968], [2.859, 3.263, 17.494], [3.996, 7.014, 16.579], [10.553, 10.4, 23.188], [3.628, 0.867, 14.903], [3.613, 3.388, 19.381], [4.009, 1.658, 23.557], [10.542, 5.629, 18.955], [7.886, 1.653, 22.088], [5.324, 2.167, 19.32], [4.05, 6.901, 21.602], [3.123, 6.577, 14.766], [9.265, 8.654, 23.561], [3.97, 6.802, 18.554], [0.26, 0.667, 19.122], [4.006, 5.156, 23.562], [6.448, 5.151, 23.612], [4.044, 3.409, 21.602], [6.644, 3.976, 15.946], [5.303, 6.902, 23.188], [7.351, 8.531, 17.078], [2.638, 5.153, 22.086], [6.916, 3.452, 19.505], [9.007, 6.917, 19.39], [5.504, 6.763, 19.79], [6.769, 3.402, 21.798], [10.556, 6.902, 23.183], [4.007, 10.526, 18.394], [9.008, 9.634, 17.579], [7.809, 1.561, 19.95], [6.213, 2.07, 16.037], [9.295, 3.401, 21.604], [1.813, 6.815, 19.159], [2.508, 7.616, 13.251], [7.886, 5.153, 22.087], [5.485, 10.531, 19.717], [9.298, 10.401, 21.604], [1.199, 5.153, 23.609], [8.127, 8.83, 15.263], [2.078, 10.417, 19.047], [1.199, 1.651, 23.615], [6.455, 8.654, 23.613], [6.772, 10.401, 21.796], [5.298, 3.403, 23.186], [1.786, 10.047, 16.953], [5.472, 8.669, 20.19], [6.774, 6.904, 21.801], [5.306, 10.401, 23.186], [1.522, 10.403, 21.799], [4.049, 10.399, 21.605], [9.035, 6.946, 17.163], [9.299, 6.904, 21.601], [5.842, 10.193, 14.556], [2.641, 8.654, 22.088], [2.635, 1.653, 22.088], [2.681, 1.67, 19.983], [2.588, 5.064, 19.984], [1.525, 6.904, 21.794], [5.2, 5.47, 15.998], [10.549, 3.401, 23.188], [0.176, 8.15, 19.059], [7.89, 8.653, 22.089], [1.205, 8.651, 23.611], [5.293, 4.665, 19.496], [2.838, 9.218, 14.357], [4.405, 10.264, 13.595], [0.705, 4.22, 16.025], [1.759, 0.174, 15.145], [5.075, 0.35, 16.556], [6.616, 10.218, 18.082], [4.282, 4.896, 13.963], [1.929, 7.143, 17.174], [8.797, 0.987, 14.768], [4.186, 8.672, 12.294], [9.583, 4.861, 17.132], [6.022, 3.733, 14.013], [8.533, 4.044, 15.325], [10.053, 2.861, 14.312], [5.563, 0.843, 12.337], [8.338, 2.617, 12.665], [1.248, 1.891, 15.657], [0.163, 8.427, 16.864], [7.668, 3.908, 17.757], [1.262, 0.741, 13.207], [6.88, 1.737, 13.906]]}, "run_times": ["melt and quench of 2 cells with the learned potential PET-MAD, 64 runs (165 atoms): 2,220 to 6,643 s each on 4 vCPUs (AMD EPYC, Intel Xeon).", "r²SCAN relaxation in VASP, 127 runs (165 atoms): 1,233 to 15,288 s each on 16 vCPUs (AMD EPYC, Intel Xeon).", "HSE06 single point in VASP, 4 runs (165 atoms): 1,239 to 1,842 s each on 16 vCPUs (AMD EPYC, Intel Xeon)."]}